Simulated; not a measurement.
{"series": "S in place of Si at the grain boundaries of CoSi (B20)", "what_changes": "the boundary", "about": "These values are gathered from the members' own records, and the series may have further members that aren't given here. A pair of members is compared in the methods that have both. The methods disagree on it if two put it in opposite orders, each by more than any stated margin, and it's otherwise too close to tell if one is within that margin. Signs are counted likewise. A percentage is null where the mean size is within the margin. Agreement between methods doesn't show that they're right.", "quantities": [{"quantity": "segregation energy, in eV: the guest's lowest form at the boundary less its lowest in the bulk, so negative where it's bound", "methods_and_checks": ["A guest is kept to its named sort of site, in the bulk too, though it may prefer another. In our tests on 6 cases in conducting compounds, twice the area moved the lowest segregation energy by 0.03 eV on average (3% of the mean size, and at most 0.05 eV), and the change in the work of separation by 0.02 eV on average (2% of the mean size, and at most 0.03 eV). Harder searches on other potentials found a form over 0.05 eV lower, in the bulk or at the boundary, in 1 of 20 random cases, and on the faces in 1 of 20. The wider cells were of NiAl, RuAl and TiN, the searches were in those, ZrN and TaN, and neither had a silicide or an antisite. Too few measurements could be compared to pass or fail our segregation energies in conducting compounds. Against the only one, a loosely measured free energy in NiAl, r²SCAN bound the guest too strongly, by 438% of the measured size."], "members": [{"member": "(110) twin boundary"}, {"member": "Σ5 (210) twin boundary"}, {"member": "Σ3 (112) twin boundary"}, {"member": "Σ3 (111) twin boundary"}]}, {"quantity": "change in the ideal work of separation, in eV for each guest, when the boundary is parted into two free faces, with the guest in its lowest form on or just under either face", "methods_and_checks": ["A guest is kept to its named sort of site, in the bulk too, though it may prefer another. In our tests on 6 cases in conducting compounds, twice the area moved the lowest segregation energy by 0.03 eV on average (3% of the mean size, and at most 0.05 eV), and the change in the work of separation by 0.02 eV on average (2% of the mean size, and at most 0.03 eV). Harder searches on other potentials found a form over 0.05 eV lower, in the bulk or at the boundary, in 1 of 20 random cases, and on the faces in 1 of 20. The wider cells were of NiAl, RuAl and TiN, the searches were in those, ZrN and TaN, and neither had a silicide or an antisite. Too few measurements could be compared to pass or fail our changes to cohesion in conducting compounds. r²SCAN had the right sign for 0 of 2 guests that mechanical tests find to strengthen NiAl's boundaries, or for 2 of 2 with the guest left where the cut finds it. No other compound was checked."], "members": [{"member": "(110) twin boundary"}, {"member": "Σ5 (210) twin boundary"}, {"member": "Σ3 (112) twin boundary"}, {"member": "Σ3 (111) twin boundary"}]}]}